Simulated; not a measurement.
{"formula": "Cr2Pd5Pt5", "space_group": "C2/m", "property": "relaxed structure and formation energy", "method": {"name": "r²SCAN", "program": "dft", "known_error": "On magnetic metals in our tests, it missed measured formation enthalpies by 0.08 eV per atom and volumes by 2% on average. Its competing phases and elements may have used any of our builds. Put on one zero, their energies agreed within 0.13 meV per atom in nine of ten, but about one magnetic run in fifty ended in another state."}, "notes": ["A learned potential took the relaxation's first steps, and DFT finished it. No distortion of lower symmetry was looked for, except any that an order of spins or orbitals brings, so the crystal may be unstable against one.", "The values with spin–orbit coupling rest on a further run, with no atom moved and the spins started along c. All the others leave it out.", "The hull is built from a list of measured and predicted phases of these elements, in the same method. Most of those were relaxed by a learned potential and then loosely by DFT, which in a few left the potential's cell as it was.", "In our tests the cohesive energies of 22 transition metals missed by 0.4 eV per atom on average, and a compound carries its elements' errors in proportion.", "The states at the Fermi level are averaged over about 0.1 eV.", "A label such as Pd1 counts that element's sites, in the structure's order.", "The formation energy is relative to antiferromagnetic bcc Cr, fcc Pd (ferromagnetic in r²SCAN, unlike the real metal; the moments lower that metal by about 10 meV per Pd atom) and fcc Pt.", "Our list of phases has no other structure of this formula, so none was compared.", "r²SCAN puts the magnetic metals Cr, Fe and Co too low in energy beside many of their compounds, so one that has been made can seem unstable, most of all where that element is among its competing phases. In our tests, the formation energies of CoSb, Co₂P, Zr₂Co, HfCo₂, FeGe, FeSi and Cr₃Si lay about 0.1 to 0.2 eV per atom above measured ones, but those of Pt's alloys with Cr or Fe (CrPt₃, FePt, FePt₃ and Fe₃Pt) lay about as far below.", "r²SCAN can give a metal moments that are too large, or that the real one lacks, and can choose the wrong order."], "values": {"formation_energy_eV_per_atom": -0.195, "energy_above_hull_meV_per_atom": 22, "cohesive_energy_eV_per_atom": 4.85, "band_gap_eV": 0.0, "states_at_fermi_level_per_eV_per_atom": 1.23, "unenhanced_sommerfeld_coefficient_mJ_per_K2_per_mol_of_atoms": 2.9, "density_g_per_cm3": 15.04, "volume_Å3_per_atom": 14.83, "magnetic_order": "antiferromagnetic", "kind_of_order_is_decided_in_this_method": true, "net_moment_μB_per_formula_unit": 0.0, "formation_energy_with_spin_orbit_eV_per_atom": -0.191, "band_gap_with_spin_orbit_eV": 0.0, "states_at_fermi_level_with_spin_orbit_per_eV_per_atom": 1.22, "dimensions_of_bonding": 3, "is_polar": false, "nearest_neighbours_Å": {"Cr–Pt": 2.71, "Cr–Pd": 2.72, "Pd–Pt": 2.72, "Pt–Pt": 2.72}, "neighbours": {"Cr": "7 Pt at 2.71 to 2.77 Å and 5 Pd at 2.72 to 2.78 Å [cuboctahedron]", "Pd1": "2 Cr at 2.75 Å, 8 Pt at 2.76 Å and 2 Pd at 2.81 Å [cuboctahedron]", "Pd2": "5 Pt (2 at 2.74, 2 at 2.75 and 1 at 2.82 Å), 5 Pd (2 at 2.75, 2 at 2.77 and 1 at 2.78 Å) and 2 Cr at 2.77 and 2.78 Å [cuboctahedron]", "Pd3": "2 Cr at 2.72 Å, 6 Pt at 2.72 to 2.82 Å and 4 Pd (2 at 2.75, 1 at 2.78 and 1 at 2.81 Å) [cuboctahedron]", "Pt1": "2 Pt at 2.72 Å, 6 Pd (2 at 2.72 and 4 at 2.74 Å) and 4 Cr at 2.77 Å [cuboctahedron]", "Pt2": "4 Pt (3 at 2.74 and 1 at 2.81 Å), 3 Cr (1 at 2.74 and 2 at 2.75 Å) and 5 Pd (1 at 2.75, 2 at 2.76 and 2 at 2.77 Å) [cuboctahedron]", "Pt3": "2 Cr at 2.71 Å, 3 Pt (1 at 2.72, 1 at 2.74 and 1 at 2.81 Å) and 7 Pd (2 at 2.75, 2 at 2.76 and 3 at 2.82 Å) [cuboctahedron]"}, "shortest_distances_of_other_pairs_Å": {"Cr–Cr": 3.88}, "lowest_mixture_of_other_formulas": [{"formula": "CrPd4Pt3", "space_group": "Immm", "share_of_atoms": 0.667, "formation_energy_eV_per_atom": -0.171, "structure_is_by_analogy": true}, {"formula": "CrPt2", "space_group": "I4/mmm", "share_of_atoms": 0.25, "formation_energy_eV_per_atom": -0.413, "structure_is_from": "our own calculations"}, {"formula": "Pd", "share_of_atoms": 0.083}], "energy_above_that_mixture_meV_per_atom": 22}, "structure": {"cell": {"a": 11.698, "b": 3.879, "c": 8.757, "beta": 116.38}, "sites": [["Cr", "4i", 0.0844, 0, 0.7525], ["Pd", "2a", 0, 0, 0], ["Pd", "4i", 0.1653, 0, 0.4987], ["Pd", "4i", 0.2544, 0, 0.2526], ["Pt", "2d", 0, 0.5, 0.5], ["Pt", "4i", 0.3321, 0, 0.9989], ["Pt", "4i", 0.4216, 0, 0.7497]], "relaxed_in": "r²SCAN", "before_relaxation": {"source": "a calculated one from the Alexandria database", "space_group": "C2/m", "cell": {"a": 11.764, "b": 3.908, "c": 8.795, "beta": 116.33}, "sites": [["Cr", "4i", 0.0839, 0, 0.7541], ["Pd", "2a", 0, 0, 0], ["Pd", "4i", 0.1644, 0, 0.4999], ["Pd", "4i", 0.2547, 0, 0.252], ["Pt", "2d", 0, 0.5, 0.5], ["Pt", "4i", 0.3318, 0, 0.9983], ["Pt", "4i", 0.4222, 0, 0.7491]]}}, "run_times": {"relaxation_and_ground_state": ["The learned potential PET-OMat, first guess at the structure, which DFT may not use (12 atoms): 9 s on 4 vCPUs (AMD EPYC).", "r²SCAN single point (12 atoms, 54 k-points, spin-polarised): 31 s on 4 vCPUs (Intel Xeon).", "r²SCAN single point, 17 runs (spin-polarised): from 8 s (12 atoms, 240 k-points, light settings) to 74 s (24 atoms, 324 k-points) on 16 vCPUs, summing to 8.2 min.", "r²SCAN relaxation, 2 runs (spin-polarised): 21 s (12 atoms, 240 k-points, 5 steps) and 55 s (24 atoms, 120 k-points, 4 steps) on 16 vCPUs (AMD EPYC).", "r²SCAN single point with band energies (24 atoms, 324 k-points, bands at 177 k-points, spin-polarised): 1.9 min on 16 vCPUs (AMD EPYC).", "r²SCAN single point with density of states (24 atoms, 100 k-points, 800-point k-mesh for the density of states, spin-polarised): 91 s on 16 vCPUs (AMD EPYC).", "r²SCAN+SOC single point with density of states (24 atoms, 100 k-points, 800-point k-mesh for the density of states): 5.3 min on 16 vCPUs (AMD EPYC).", "Together these used 4.9 vCPU-hours."]}}